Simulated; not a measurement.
{"formula": "Cd2Si2AsP3", "space_group": "C2", "property": "point defect", "of": {"defect": "Cr on Cd's site"}, "method": {"name": "HSE06 supercell at one k-point, with the atoms held where r²SCAN left them after a search in PBEsol, and corrected for its size", "program": "VASP 6.6.1, with our DFT code for the band gap and the permittivities, and pydefect 0.10.1 for the correction", "known_error": "Twelve levels of V to Ni in five semiconductors, none an oxide or halide, lay 0.2 eV too near the valence band on average and up to 0.75."}, "notes": ["Charges from +4 to −2 were calculated, in a supercell of 48 atoms whose images lie 10.5 Å apart. There, at one mean-value k-point, away from Γ, VASP relaxed 38 defect structures with PBEsol, and then, with r²SCAN, the best at each charge that the defect held. A relaxation stops, often at its first step in the second functional, once it is predicted to gain under 4 meV more in the first or 8 meV in the second, and that gain is counted. One that runs out of steps may have up to 50 meV left. The size correction (after Kumagai and Oba) uses a static permittivity of 12.1 to 12.8 by axis.", "VASP then ran HSE06 on five of the defect's structures and on the perfect cell, with the atoms held. Those are the states that were stable in r²SCAN or might become so, with any other spin that lay lowest in PBEsol but that neither of the two could hold, and the hybrid hasn't tested any other charge. The valence-band top is the perfect cell's highest level, moved by r²SCAN's step from its k-point to the true top, and the gap of 1.9 eV is HSE06's by our DFT code.", "Where Cr has a partly filled d or f shell, its levels are less sure, since its structures and spins come from semilocal functionals, and a hybrid too can misplace such a shell.", "Only the nearest neighbours are listed, so longer bonds may be left out.", "The remaining notes are on the crystal's structure and ground state.", "The gap in r²SCAN is typically 20 to 30% too narrow, by our tests."], "caution": "Some of these results are doubtful; see the notes after them.", "structure": {"cell": {"a": 12.007, "b": 5.73, "c": 5.77, "beta": 118.15}, "sites": [["Cd", "4c", 0.1289, 0, 0.8713], ["Si", "4c", 0.1271, 0.4871, 0.3822], ["As", "2a", 0, 0.7016, 0], ["P", "2b", 0, 0.2861, 0.5], ["P", "4c", 0.2497, 0.2394, 0.2969]], "relaxed_in": "r²SCAN", "starting_structure": "a calculated one from the Open Quantum Materials Database"}, "values": {"host_band_gap_eV": 1.91, "stable_charges": [1, 0, -1], "transition_levels": [{"charges": "+1/0", "above_valence_band_eV": 0.07, "below_conduction_band_eV": 1.84}, {"charges": "0/-1", "above_valence_band_eV": 1.52, "below_conduction_band_eV": 0.39}]}, "ground_state": {"method": "r²SCAN", "program": "our DFT code", "energy_above_hull_meV_per_atom": 3, "magnetic_order": "none"}, "notes_on_the_results": {"notes": ["As the Fermi level rises through the gap, the defect's charge goes from +1 to 0, then −1. (+1/0) lies 0.07 eV above the valence-band top and 1.84 eV below the conduction-band bottom. (0/−1) lies 1.52 eV above the valence-band top and 0.39 eV below the conduction-band bottom.", "Counting from the valence-band top, the study from r²SCAN's energies, in the same gap, has (+1/0) at 0.34 eV; (0/−1) at 1.47 eV.", "At a charge of +1, with three unpaired electrons and 86% of the atoms' spin on one Cr, it has 3 P at 2.41 to 2.45 Å and 1 As at 2.55 Å, where Cd had 3 P at 2.57 Å and 1 As at 2.64 Å. At a charge of 0, with four unpaired electrons and 94% of the atoms' spin on one Cr, it has 3 P at 2.46 Å and 1 As at 2.55 Å, where Cd had 3 P at 2.57 Å and 1 As at 2.64 Å. At a charge of −1, with five unpaired electrons and 92% of the atoms' spin on one Cr, it has 3 P at 2.46 Å and 1 As at 2.57 Å, where Cd had 3 P at 2.57 Å and 1 As at 2.64 Å.", "In HSE06 some of the charge is in a band at a charge of +4, so that state is left out.", "The level (+1/0) lies so near the valence-band top that the charge +1 may not be stable."]}, "run_times": {"this_property": ["Our DFT code, r²SCAN single point (8 atoms, 60 k-points): 8 s on 4 vCPUs (AMD EPYC).", "Our DFT code, HSE06 single point with band energies (8 atoms, 60 k-points, bands at 5 k-points): 96 s on 16 vCPUs (AMD EPYC).", "Our DFT code, r²SCAN single point with band energies (8 atoms, 5×5×5 k-mesh, bands at 4 k-points): 11 s on 4 vCPUs (AMD EPYC).", "Our DFT code, r²SCAN DFPT Γ-point phonons, permittivity and Born charges with their ground state (8 atoms, 96 k-points, further k-points of its own for the field's response): 45 s on 16 vCPUs (AMD EPYC).", "pydefect, finite-size charge corrections, 41 runs: 2 to 3 s each on 4 vCPUs, summing to 92 s.", "Its runs, timed or not, include those on the perfect crystal, and the semilocal search for the defect's structures."]}}